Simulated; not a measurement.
{"formula": "YMgBi2", "space_group": "P4/nmm", "property": "relaxed structure and formation energy", "method": {"name": "r²SCAN+rVV10", "program": "dft", "known_error": "On compounds with a large volume per atom in our tests, it missed measured formation enthalpies by 0.06 eV per atom and volumes by 1.7% on average. Its competing phases and elements may have used any of our builds. Put on one zero, their energies agreed within 0.13 meV per atom in nine of ten, but about one magnetic run in fifty ended in another state."}, "notes": ["A learned potential took the relaxation's first steps, and DFT finished it. No distortion of lower symmetry was looked for, except any that an order of spins or orbitals brings, so the crystal may be unstable against one.", "The values with spin–orbit coupling rest on a further run, with no atom moved and the spins started along c. All the others leave it out. In our tests on four compounds of Pb, formation energies lay 0.12 eV per atom below measured enthalpies on average without the coupling, and 0.03 below with it.", "The hull is built from a list of measured and predicted phases of these elements, in the same method. Most of those were relaxed by a learned potential and then loosely by DFT, which in a few left the potential's cell as it was.", "In our tests the cohesive energies of 22 transition metals missed by 0.4 eV per atom on average, and a compound carries its elements' errors in proportion.", "Without spin–orbit coupling, which lowers free atoms of Tl, Pb, Bi and Po, the cohesive energy is too high.", "The states at the Fermi level are averaged over about 0.1 eV.", "A label such as Bi1 counts that element's sites, in the structure's order.", "The formation energy is relative to hcp Y (ferromagnetic in r²SCAN+rVV10, unlike the real metal; the moments lower that metal by about 40 meV per Y atom), hcp Mg and rhombohedral Bi.", "Our list of phases has no other structure of this formula, so none was compared.", "r²SCAN+rVV10 can give a metal moments that are too large, or that the real one lacks, and can choose the wrong order."], "caution": "Some of these results are doubtful; see the notes after them.", "values": {"formation_energy_eV_per_atom": -0.589, "energy_above_hull_meV_per_atom": 111, "cohesive_energy_eV_per_atom": 3.4, "band_gap_eV": 0.0, "states_at_fermi_level_per_eV_per_atom": 0.27, "unenhanced_sommerfeld_coefficient_mJ_per_K2_per_mol_of_atoms": 0.65, "density_g_per_cm3": 7.98, "volume_Å3_per_atom": 27.64, "magnetic_order": "ferromagnetic", "kind_of_order_is_decided_in_this_method": false, "net_moment_μB_per_formula_unit": 0.52, "formation_energy_with_spin_orbit_eV_per_atom": -0.556, "band_gap_with_spin_orbit_eV": 0.0, "states_at_fermi_level_with_spin_orbit_per_eV_per_atom": 0.29, "dimensions_of_bonding": 3, "is_polar": false, "nearest_neighbours_Å": {"Mg–Bi": 3.02, "Bi–Bi": 3.18, "Y–Bi": 3.28}, "neighbours": {"Y": "8 Bi (4 at 3.28 and 4 at 3.35 Å) and 4 Mg at 3.81 Å", "Mg": "4 Bi at 3.02 Å, 4 Mg at 3.18 Å and 4 Y at 3.81 Å", "Bi1": "4 Bi at 3.18 Å and 4 Y at 3.28 Å", "Bi2": "4 Mg at 3.02 Å and 4 Y at 3.35 Å"}, "lowest_mixture_of_other_formulas": [{"formula": "YBi", "space_group": "Fm-3m", "share_of_atoms": 0.5, "formation_energy_eV_per_atom": -1.141, "structure_is_from": "the Materials Project"}, {"formula": "Mg3Bi2", "space_group": "P-3m1", "share_of_atoms": 0.417, "formation_energy_eV_per_atom": -0.31, "structure_is_from": "the Materials Project"}, {"formula": "Bi", "share_of_atoms": 0.083}], "energy_above_that_mixture_meV_per_atom": 111}, "structure": {"origin_choice": 2, "cell": {"a": 4.503, "c": 10.906}, "sites": [["Y", "2c", 0.25, 0.25, 0.2815], ["Mg", "2a", 0.75, 0.25, 0], ["Bi", "2b", 0.75, 0.25, 0.5], ["Bi", "2c", 0.25, 0.25, 0.815]], "relaxed_in": "r²SCAN+rVV10", "before_relaxation": {"source": "a calculated one from the Alexandria database", "space_group": "P4/nmm", "origin_choice": 2, "cell": {"a": 4.569, "c": 10.87}, "sites": [["Y", "2c", 0.25, 0.25, 0.2781], ["Mg", "2a", 0.75, 0.25, 0], ["Bi", "2b", 0.75, 0.25, 0.5], ["Bi", "2c", 0.25, 0.25, 0.8102]]}}, "notes_on_the_results": {"notes": ["The magnetic order is undecided, since a rougher run with opposed spins, which are slight within the atomic spheres, ended near or below parallel spins and wasn't followed up.", "Its electrons could fill whole bands, but these overlap the next by at least 1.78 eV."]}, "run_times": {"relaxation_and_ground_state": ["The learned potential PET-MAD, first guess at the structure, which DFT may not use (8 atoms): 17 s on 4 vCPUs (AMD EPYC).", "r²SCAN+rVV10 single point, 6 runs (8 atoms): from 7 s (144 k-points, light settings) to 44 s (144 k-points, spin-polarised, light settings) on 4 vCPUs (Intel Xeon), summing to 1.9 min.", "r²SCAN+rVV10 single point, 6 runs (spin-polarised): from 8 s (16 atoms, 72 k-points, light settings) to 51 s (32 atoms, 64 k-points, light settings) on 16 vCPUs (Intel Xeon), summing to 1.9 min.", "r²SCAN+rVV10 relaxation, 2 runs (8 atoms): 8 s (384 k-points, 5 steps) and 21 s (192 k-points, spin-polarised, 6 steps) on 16 vCPUs (Intel Xeon).", "r²SCAN+rVV10 single point with band energies (8 atoms, 384 k-points, bands at 121 k-points, spin-polarised): 15 s on 16 vCPUs (Intel Xeon).", "r²SCAN+rVV10 single point with density of states (8 atoms, 147 k-points, 1,176-point k-mesh for the density of states, spin-polarised): 11 s on 16 vCPUs (Intel Xeon).", "r²SCAN+rVV10+SOC single point with density of states (8 atoms, 147 k-points, 1,176-point k-mesh for the density of states): 42 s on 16 vCPUs (Intel Xeon).", "Together these used 65 vCPU-minutes."]}}